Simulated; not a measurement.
{"formula": "La6Ge2NS", "space_group": "P2_1/c", "property": "electric field gradients and quadrupole couplings", "method": {"name": "r²SCAN+rVV10", "program": "dft", "known_error": "In our tests on 74 crystals, none a known magnet or with a U, 83 quadrupole couplings lay typically 10% from the measured ones, but small ones can be far off, and in four salts with nearly degenerate d orbitals Fe's Mössbauer splittings were mostly 1.6 to 3 times too large."}, "notes": ["The gradients are for atoms at rest. Vzz is the tensor's principal value of largest size. A coupling is the size of eQVzz/h, for the isotope's tabulated quadrupole moment Q (Stone, IAEA, INDC(NDS)-0833, 2021). A site's number counts its element's sites in the structure's order.", "The gradients are those of the magnetic state, whose order, uneven filling of the orbitals or slight distortion can give a site a gradient or an asymmetry that the structure's symmetry forbids. Where it makes a site's atoms differ, the largest is given. An NQR line leaves out the hyperfine field of that order, which would split it.", "The remaining notes are on the crystal's structure and ground state.", "r²SCAN+rVV10 can give a metal moments that are too large, or that the real one lacks, and can choose the wrong order."], "caution": "Some of these results are doubtful; see the notes after them.", "structure": {"cell": {"a": 6.81, "b": 7.904, "c": 12.386, "beta": 123.75}, "sites": [["La", "4e", 0.101, 0.0336, 0.2314], ["La", "4e", 0.2119, 0.7019, 0.0583], ["La", "4e", 0.3811, 0.1675, 0.0575], ["Ge", "4e", 0.306, 0.1114, 0.7437], ["N", "2a", 0, 0, 0], ["S", "2d", 0.5, 0, 0.5]], "relaxed_in": "r²SCAN+rVV10", "starting_structure": "a calculated one from the Alexandria database"}, "values": {"sites": {"La1": {"Vzz_1e21_V_per_m2": 13.6, "asymmetry": 0.7, "isotope": "139La", "quadrupole_coupling_size_MHz": 67.5, "highest_NQR_line_MHz": 13.7}, "La2": {"Vzz_1e21_V_per_m2": -11.8, "asymmetry": 0.3, "isotope": "139La", "quadrupole_coupling_size_MHz": 59.0, "highest_NQR_line_MHz": 12.5}, "La3": {"Vzz_1e21_V_per_m2": -11.0, "asymmetry": 0.17, "isotope": "139La", "quadrupole_coupling_size_MHz": 54.9, "highest_NQR_line_MHz": 11.7}, "Ge": {"Vzz_1e21_V_per_m2": -4.41, "asymmetry": 0.79, "isotope": "73Ge", "quadrupole_coupling_size_MHz": 20.9, "highest_NQR_line_MHz": 3.3}, "N": {"Vzz_1e21_V_per_m2": 0.72, "asymmetry": 0.98, "isotope": "14N", "quadrupole_coupling_size_MHz": 0.356, "highest_NQR_line_MHz": 0.354}, "S": {"Vzz_1e21_V_per_m2": -1.27, "asymmetry": 0.81, "isotope": "33S", "quadrupole_coupling_size_MHz": 2.14, "highest_NQR_line_MHz": 1.18}}}, "ground_state": {"method": "r²SCAN+rVV10", "program": "dft", "energy_above_hull_meV_per_atom": 27, "magnetic_order": "ferromagnetic", "kind_of_order_is_decided_in_this_method": false}, "notes_on_the_results": {"notes": ["By Löwdin's projections, N's p orbital along the axis of Vzz holds 1.35 electrons, and the two across it 1.38 each on average. These counts move charge from anions to cations, so they compare only between sites with like neighbours, and to about 0.03 electron. In our tests an imbalance of under 0.2 electron followed the gradient poorly.", "At La1, La2, La3, Ge and S, a coarser mesh of k-points may change the gradient by up to a quarter, or by 0.04 × 10²¹ V/m² where it is small.", "Where the asymmetry is near 1, Vzz's sign and axis say little.", "The remaining notes are on the crystal's structure and ground state.", "The magnetic order is undecided, since the lowest states are too close to rank with confidence."]}, "run_times": {"this_property": ["r²SCAN+rVV10 single point with electric field gradients, 2 runs (20 atoms, spin-polarised): 2.0 min (180 k-points) and 2.9 min (336 k-points) on 16 vCPUs (AMD EPYC).", "r²SCAN+rVV10 single point (20 atoms, 180 k-points, spin-polarised): 1.9 min on 16 vCPUs (AMD EPYC).", "Together these used 1.8 vCPU-hours."]}}